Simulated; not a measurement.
{"material": "ZrIr₂ on AlP(001)", "family": "metallic compounds on III–V and II–VI semiconductors", "design": {"semiconductor": "AlP", "face": "(001)", "contact": "ZrIr2"}, "name": "ZrIr₂ on AlP(001)", "semiconductor": "AlP", "semiconductor_face": "(001)", "contact": "ZrIr2", "contact_structure": "relaxed from COD 1522490", "contact_space_group": "Fd-3m", "spin": "none, so any magnetic order is left out", "terminating_element": null, "segregated_element": null, "method": "Periodic cells of alternating semiconductor and contact, each with two interfaces and its own orientation of the contact, which takes the strain. The learned potential PET-MAD chose each cell's endings and arrangement. Our DFT code then relaxed all but the semiconductor's middle in r²SCAN (PAW, 480 eV). A barrier joins r²SCAN's Fermi level to the bulk's HSE06 band edges through the electrostatic potential in that middle, with spin–orbit coupling in the valence edge. It and the interface energy are means of the cell's two interfaces. The interface energy is against the bulk semiconductor and the strained contact, whose strain energy is the learned potential's, at the chemical potentials given, which are in the middle of any range that is left free, and against the pure element for any added atoms. That with no reservoir has each cell at the potentials that favour it least, of those that the two crystals allow. A relaxation has settled once its forces are under 0.12 eV/Å and the next step promises under 0.03 eV, or once they are under 0.35 eV/Å and two steps have gained under 0.03 eV.", "check_against_measurements": {"summary": "This method failed its comparison with measurements on such contacts. Against 47 published barriers of cleanly laid contacts on III–V crystals, nearly all pure metals and two on an antimony-covered face, it was 0.30 eV off (root mean square), and 0.19 eV too low on average. The difference between two contacts on one crystal was 0.22 eV off, which is worse than the 0.17 eV of predicting none, though the difference between two semiconductors under one metal did beat that. These compounds, the ordered alloys and interface energies are unchecked. So these values are this method's, and aren't known to be a real contact's.", "properties": {}}, "notes": ["every interface is clean and at 0 K; the search lets the outer 3 to 4 Å of each crystal mix, which for a reactive metal can take up most or all of the contact, as that may be only 11 Å thick", "the search is short and can miss the lowest arrangement, and the barriers have no image lowering or band bending", "the k-mesh is shifted to leave out the zone's centre, so states at a band's very edge aren't sampled; a negative barrier means that the Fermi level lies in the band, and its size is rough", "VASP supplied the band edges' small steps from the k-mesh to the true extrema, and the spin–orbit shift"], "caution": "Some of these results are doubtful; see the notes after them.", "electron_barrier_eV": 0.68, "hole_barrier_eV": 1.58, "hse06_band_gap_eV": 2.26, "interface_energy_J_per_m2": 0.72, "interface_energy_with_no_reservoir_J_per_m2": 1.27, "values_are": "means over the cells", "cells_without_a_result": 0, "barrier_standard_error_eV": 0.08, "barrier_standard_error_is": "from the 0.14 eV by which such a contact's cells usually scatter", "chemical_potentials_against_the_elements_eV": {"Al": -0.75, "P": -0.75, "Zr": -1.12, "Ir": -0.56}, "cells": [{"contact_face": "(311)", "contact_strains_percent": [4.8, -5.2], "area_angstrom2": 44.9, "formula": "Al24Ir22P28Zr12", "electron_barrier_eV": 0.73, "hole_barrier_eV": 1.52, "interface_energy_J_per_m2": 0.65, "rough_electron_barriers_at_the_semiconductors_upper_and_lower_faces_from_the_field_in_its_middle_eV": [0.63, 0.83], "k_mesh": [6, 4, 1], "largest_force_eV_per_angstrom": 0.054, "relaxation_settled": true, "thickest_mixed_layer_angstrom": 0.8, "contact_atoms": 34, "contact_atoms_over_3.6_angstrom_from_the_semiconductors": 19, "structure_from_the_learned_potential": {"lattice_angstrom": [[3.869, 3.869, 0.0], [-7.738, 3.869, 0.0], [-0.419, -1.14, 36.1]], "species": ["Zr", "Ir", "Ir", "Ir", "Zr", "Ir", "P", "Zr", "Ir", "Ir", "Zr", "P", "P", "P", "Al", "Al", "Al", "P", "P", "P", "Al", "Al", "Al", "P", "P", "P", "Al", "Al", "Al", "P", "P", "P", "Al", "Al", "Al", "P", "P", "P", "Al", "Al", "Al", "P", "P", "P", "Al", "Al", "Al", "P", "P", "P", "Al", "Al", "Al", "P", "P", "P", "Al", "Al", "Al", "P", "P", "P", "Ir", "Ir", "Zr", "Ir", "Zr", "Ir", "Zr", "Ir", "Ir", "Ir", "Zr", "Ir", "Zr", "Ir", "Ir", "Ir", "Zr", "Ir", "Zr", "Ir", "Ir", "Ir", "Zr", "Ir"], "cartesian_positions_angstrom": [[-1.74, 4.152, -14.608], [-4.401, 3.264, -14.191], [1.125, 3.19, -13.771], [-1.082, 1.493, -14.109], [-3.934, 6.349, -13.878], [0.57, 5.408, -12.468], [-1.752, 5.877, -12.49], [-6.182, 4.79, -12.198], [-3.317, 4.209, -11.839], [2.829, 3.919, -11.717], [-0.852, 3.123, -11.796], [-4.043, 5.98, -10.437], [-3.715, 2.35, -10.314], [-0.029, 1.516, -10.062], [-1.969, 5.902, -9.105], [-5.77, 5.705, -8.84], [-1.962, 1.94, -8.783], [-1.917, 3.976, -7.597], [1.887, 3.822, -7.515], [-5.773, 3.8, -7.493], [-3.833, 3.871, -6.16], [-0.005, -0.007, -6.16], [-0.032, 3.878, -6.148], [-3.869, 5.804, -4.788], [0.0, 1.935, -4.788], [0.0, 5.804, -4.788], [-1.935, 1.935, -3.42], [-1.935, 5.804, -3.42], [-5.804, 5.804, -3.42], [-1.935, 3.869, -2.052], [-5.804, 3.869, -2.052], [1.935, 3.869, -2.052], [0.0, 0.0, -0.684], [0.0, 3.869, -0.684], [-3.869, 3.869, -0.684], [0.0, 1.935, 0.684], [0.0, 5.804, 0.684], [-3.869, 5.804, 0.684], [-1.935, 5.804, 2.052], [1.935, 1.935, 2.052], [-1.935, 1.935, 2.052], [-5.804, 3.869, 3.42], [1.935, 3.869, 3.42], [-1.935, 3.869, 3.42], [0.0, 3.869, 4.788], [-3.869, 3.869, 4.788], [0.0, 0.0, 4.788], [0.01, 5.805, 6.164], [-3.856, 5.806, 6.173], [-0.026, 1.93, 6.155], [-1.942, 1.934, 7.56], [1.916, 1.999, 7.491], [-1.911, 5.735, 7.541], [-5.789, 3.898, 8.775], [-1.796, 3.81, 8.99], [1.804, 3.888, 8.958], [-0.005, 0.038, 10.054], [-3.863, 3.828, 10.096], [0.056, 3.942, 10.683], [-3.871, 5.847, 11.328], [-0.368, 6.037, 11.808], [-0.02, 1.055, 12.176], [-0.082, 3.134, 13.087], [-6.239, 3.206, 12.857], [-2.841, 4.141, 12.948], [-2.234, 1.379, 12.978], [-5.214, 6.308, 13.465], [-0.785, 5.376, 14.275], [0.112, 0.954, 15.052], [-4.685, 4.029, 14.989], [1.18, 4.159, 15.339], [-2.979, 6.175, 15.374], [-2.002, 3.091, 15.694], [-5.449, 5.99, 16.473], [-0.636, 5.544, 17.187], [-1.495, 0.647, 17.635], [-3.514, 4.608, 17.407], [0.087, 2.918, 17.524], [-6.626, 3.832, 17.86], [-2.3, 2.792, 18.758], [-5.185, 6.264, 19.419], [-2.31, 5.345, 19.652], [-0.233, 1.647, 19.862], [-4.532, 3.671, 19.761], [0.352, 4.443, 20.043], [-6.86, 3.524, 21.116]]}, "structure_relaxed_in_r2scan": {"lattice_angstrom": [[3.869, 3.869, 0.0], [-7.738, 3.869, 0.0], [-0.389, -1.134, 36.072]], "species": ["Zr", "Ir", "Ir", "Ir", "Zr", "Ir", "P", "Zr", "Ir", "Ir", "Zr", "P", "P", "P", "Al", "Al", "Al", "P", "P", "P", "Al", "Al", "Al", "P", "P", "P", "Al", "Al", "Al", "P", "P", "P", "Al", "Al", "Al", "P", "P", "P", "Al", "Al", "Al", "P", "P", "P", "Al", "Al", "Al", "P", "P", "P", "Al", "Al", "Al", "P", "P", "P", "Al", "Al", "Al", "P", "P", "P", "Ir", "Ir", "Zr", "Ir", "Zr", "Ir", "Zr", "Ir", "Ir", "Ir", "Zr", "Ir", "Zr", "Ir", "Ir", "Ir", "Zr", "Ir", "Zr", "Ir", "Ir", "Ir", "Zr", "Ir"], "cartesian_positions_angstrom": [[-1.761, 4.163, -14.575], [-4.444, 3.194, -14.216], [1.13, 3.154, -13.77], [-1.09, 1.508, -14.109], [-3.898, 6.374, -13.857], [0.601, 5.374, -12.49], [-1.718, 5.893, -12.432], [-6.182, 4.777, -12.17], [-3.331, 4.212, -11.847], [2.842, 3.899, -11.681], [-0.841, 3.143, -11.8], [-4.052, 5.96, -10.432], [-3.705, 2.34, -10.354], [-0.03, 1.531, -10.045], [-1.973, 5.902, -9.119], [-5.778, 5.73, -8.828], [-1.968, 1.945, -8.787], [-1.922, 3.977, -7.596], [1.891, 3.836, -7.502], [-5.773, 3.804, -7.498], [-3.833, 3.87, -6.166], [-0.0, -0.006, -6.163], [-0.036, 3.877, -6.153], [-3.869, 5.804, -4.788], [0.0, 1.935, -4.788], [0.0, 5.804, -4.788], [-1.935, 1.935, -3.42], [-1.935, 5.804, -3.42], [-5.804, 5.804, -3.42], [-1.935, 3.869, -2.052], [-5.804, 3.869, -2.052], [1.935, 3.869, -2.052], [0.0, 0.0, -0.684], [0.0, 3.869, -0.684], [-3.869, 3.869, -0.684], [0.0, 1.935, 0.684], [0.0, 5.804, 0.684], [-3.869, 5.804, 0.684], [-1.935, 5.804, 2.052], [1.935, 1.935, 2.052], [-1.935, 1.935, 2.052], [-5.804, 3.869, 3.42], [1.935, 3.869, 3.42], [-1.935, 3.869, 3.42], [0.0, 3.869, 4.788], [-3.869, 3.869, 4.788], [0.0, 0.0, 4.788], [-0.011, 5.803, 6.161], [-3.87, 5.804, 6.168], [-0.031, 1.929, 6.155], [-1.96, 1.927, 7.544], [1.91, 1.981, 7.499], [-1.935, 5.729, 7.546], [-5.82, 3.878, 8.79], [-1.854, 3.795, 8.99], [1.787, 3.885, 8.935], [-0.041, 0.041, 10.079], [-3.911, 3.807, 10.141], [0.016, 3.891, 10.619], [-3.886, 5.842, 11.328], [-0.314, 5.949, 11.87], [0.021, 1.092, 12.18], [0.001, 3.186, 13.022], [-6.256, 3.206, 12.827], [-2.835, 4.177, 12.961], [-2.135, 1.445, 13.02], [-5.171, 6.362, 13.517], [-0.756, 5.399, 14.243], [0.185, 0.975, 15.063], [-4.631, 4.05, 14.973], [1.162, 4.167, 15.342], [-2.903, 6.19, 15.43], [-1.94, 3.092, 15.635], [-5.423, 5.999, 16.483], [-0.631, 5.584, 17.188], [-1.503, 0.682, 17.606], [-3.538, 4.565, 17.4], [0.094, 2.917, 17.51], [-6.567, 3.896, 17.878], [-2.28, 2.803, 18.777], [-5.146, 6.334, 19.434], [-2.283, 5.395, 19.565], [-0.188, 1.671, 19.85], [-4.488, 3.718, 19.79], [0.393, 4.461, 20.045], [-6.853, 3.515, 21.088]]}}, {"contact_face": "(111)", "contact_strains_percent": [4.8, 0.8], "area_angstrom2": 74.9, "formula": "Al45Ir39P50Zr24", "electron_barrier_eV": 0.74, "hole_barrier_eV": 1.52, "interface_energy_J_per_m2": 0.69, "k_mesh": [6, 2, 1], "largest_force_eV_per_angstrom": 0.066, "relaxation_settled": true, "thickest_mixed_layer_angstrom": 0.0, "contact_atoms": 63, "contact_atoms_over_3.6_angstrom_from_the_semiconductors": 45, "structure_from_the_learned_potential": {"lattice_angstrom": [[3.869, 3.869, 0.0], [-11.608, 7.738, 0.0], [3.376, 0.5, 40.373]], "species": ["Ir", "Ir", "Ir", "Ir", "Ir", "Ir", "Ir", "Ir", "Ir", "Zr", "Zr", "Zr", "Ir", "Ir", "Ir", "Zr", "Zr", "Zr", "P", "P", "P", "P", "P", "Al", "Al", "Al", "Al", "Al", "P", "P", "P", "P", "P", "Al", "Al", "Al", "Al", "Al", "P", "P", "P", "P", "P", "Al", "Al", "Al", "Al", "Al", "P", "P", "P", "P", "P", "Al", "Al", "Al", "Al", "Al", "P", "P", "P", "P", "P", "Al", "Al", "Al", "Al", "Al", "P", "P", "P", "P", "P", "Al", "Al", "Al", "Al", "Al", "P", "P", "P", "P", "P", "Al", "Al", "Al", "Al", "Al", "P", "P", "P", "P", "P", "Al", "Al", "Al", "Al", "Al", "P", "P", "P", "P", "P", "Al", "Al", "Al", "Al", "Al", "P", "P", "P", "P", "P", "Zr", "Zr", "Zr", "Ir", "Ir", "Ir", "Zr", "Zr", "Zr", "Ir", "Ir", "Ir", "Ir", "Ir", "Ir", "Ir", "Ir", "Ir", "Zr", "Zr", "Zr", "Ir", "Ir", "Ir", "Zr", "Zr", "Zr", "Ir", "Ir", "Ir", "Ir", "Ir", "Ir", "Ir", "Ir", "Ir", "Zr", "Zr", "Zr", "Ir", "Ir", "Ir", "Zr", "Zr", "Zr"], "cartesian_positions_angstrom": [[-10.335, 8.269, -16.902], [-0.129, 5.624, -16.82], [-6.687, 5.53, -16.812], [-8.156, 9.981, -16.664], [-4.524, 7.156, -16.618], [-1.765, 3.45, -16.595], [0.915, 3.188, -16.543], [-4.289, 4.449, -16.478], [-5.491, 9.734, -16.492], [-1.01, 1.142, -15.344], [-7.132, 7.897, -15.212], [-2.441, 6.082, -15.174], [-7.005, 10.907, -14.439], [-5.399, 5.81, -14.417], [-0.39, 4.085, -14.34], [-3.382, 3.033, -14.318], [-4.181, 8.855, -14.322], [1.976, 2.146, -14.264], [-8.932, 7.423, -13.312], [1.597, 4.631, -13.079], [-5.751, 3.933, -13.069], [-2.143, 4.718, -12.826], [-5.706, 7.465, -12.804], [-7.8, 11.54, -12.149], [-0.182, 3.944, -11.69], [-3.727, 7.682, -11.483], [-3.931, 3.899, -11.456], [-7.6, 7.687, -11.44], [0.014, 1.864, -10.548], [-7.737, 9.784, -10.394], [-0.015, 5.79, -10.19], [-7.726, 5.752, -10.129], [-3.887, 5.806, -10.098], [1.911, 1.95, -9.042], [-1.86, 1.898, -8.983], [-5.865, 9.709, -8.895], [-1.911, 5.788, -8.791], [-5.826, 5.816, -8.752], [1.944, 3.847, -7.596], [-9.692, 7.794, -7.579], [-1.892, 3.801, -7.533], [-5.843, 7.792, -7.488], [-1.926, 7.727, -7.45], [-11.615, 7.74, -6.179], [-3.888, 7.745, -6.132], [-7.78, 7.748, -6.149], [0.033, 3.865, -6.164], [-3.832, 3.858, -6.141], [0.0, 1.935, -4.788], [-7.738, 5.804, -4.788], [-7.738, 9.673, -4.788], [0.0, 5.804, -4.788], [-3.869, 5.804, -4.788], [-5.804, 9.673, -3.42], [-1.935, 5.804, -3.42], [-5.804, 5.804, -3.42], [-9.673, 9.673, -3.42], [-1.935, 1.935, -3.42], [-9.673, 7.738, -2.052], [-5.804, 3.869, -2.052], [-5.804, 7.738, -2.052], [1.935, 3.869, -2.052], [-1.935, 3.869, -2.052], [-3.869, 7.738, -0.684], [0.0, 3.869, -0.684], [-3.869, 3.869, -0.684], [-7.738, 7.738, -0.684], [0.0, 0.0, -0.684], [-7.738, 5.804, 0.684], [0.0, 5.804, 0.684], [-3.869, 5.804, 0.684], [-7.738, 9.673, 0.684], [0.0, 1.935, 0.684], [-1.935, 5.804, 2.052], [-9.673, 9.673, 2.052], [-1.935, 1.935, 2.052], [-5.804, 5.804, 2.052], [-5.804, 9.673, 2.052], [-5.804, 3.869, 3.42], [1.935, 3.869, 3.42], [-1.935, 3.869, 3.42], [-5.804, 7.738, 3.42], [-9.673, 7.738, 3.42], [0.0, 3.869, 4.788], [-7.738, 7.738, 4.788], [0.0, 0.0, 4.788], [-3.869, 3.869, 4.788], [-3.869, 7.738, 4.788], [0.054, 5.786, 6.14], [-7.767, 9.675, 6.206], [0.052, 1.928, 6.194], [-3.88, 5.806, 6.116], [-7.806, 5.823, 6.167], [-1.917, 5.784, 7.41], [-5.832, 5.825, 7.44], [-1.887, 1.877, 7.53], [-5.854, 9.743, 7.602], [-9.66, 9.649, 7.659], [-1.933, 7.723, 8.752], [-1.981, 3.88, 8.774], [-5.827, 7.725, 8.826], [2.047, 3.866, 9.021], [-9.749, 7.748, 9.17], [-0.043, 4.005, 10.079], [-3.848, 7.669, 10.094], [-3.918, 4.009, 10.128], [-7.675, 7.557, 10.322], [3.804, 3.81, 10.779], [-0.272, 5.897, 11.443], [-6.903, 5.595, 11.462], [-6.982, 9.337, 11.715], [-3.811, 5.854, 11.716], [-0.308, 2.672, 11.948], [-9.456, 9.714, 12.897], [-2.751, 3.554, 12.961], [-4.71, 8.217, 12.955], [-7.522, 7.349, 12.983], [-1.926, 6.205, 13.058], [-0.698, 0.734, 13.076], [-5.533, 5.287, 13.812], [0.162, 4.473, 13.85], [-6.588, 10.602, 13.984], [-3.302, 7.3, 15.122], [-1.881, 2.24, 15.139], [-8.426, 8.644, 15.19], [-8.151, 5.963, 15.229], [-4.457, 3.214, 15.265], [2.246, 3.442, 15.295], [-2.208, 4.912, 15.447], [-5.987, 7.607, 15.458], [0.528, 1.267, 15.541], [-5.174, 5.307, 16.973], [-0.048, 3.869, 16.995], [-6.574, 10.245, 17.033], [-2.858, 3.23, 17.387], [-9.32, 9.692, 17.432], [-4.153, 8.36, 17.383], [-2.162, 6.155, 17.934], [-0.942, 0.887, 17.932], [-7.476, 7.273, 17.922], [0.544, 5.293, 19.323], [-9.851, 7.832, 19.287], [-4.56, 6.579, 19.341], [-4.344, 3.889, 19.51], [0.749, 2.549, 19.53], [-5.682, 8.98, 19.482], [-1.654, 3.658, 19.676], [-8.137, 9.992, 19.723], [-6.805, 4.919, 19.682], [-2.094, 6.062, 21.059], [-0.95, 0.771, 21.084], [-7.342, 7.296, 21.074], [0.13, 4.081, 21.628], [-6.279, 10.526, 21.58], [-5.01, 5.374, 21.629], [-2.936, 3.049, 22.036], [-9.58, 9.411, 21.979], [-4.354, 8.191, 22.016]]}, "structure_relaxed_in_r2scan": {"lattice_angstrom": [[3.869, 3.869, 0.0], [-11.608, 7.738, 0.0], [3.359, 0.54, 40.341]], "species": ["Ir", "Ir", "Ir", "Ir", "Ir", "Ir", "Ir", "Ir", "Ir", "Zr", "Zr", "Zr", "Ir", "Ir", "Ir", "Zr", "Zr", "Zr", "P", "P", "P", "P", "P", "Al", "Al", "Al", "Al", "Al", "P", "P", "P", "P", "P", "Al", "Al", "Al", "Al", "Al", "P", "P", "P", "P", "P", "Al", "Al", "Al", "Al", "Al", "P", "P", "P", "P", "P", "Al", "Al", "Al", "Al", "Al", "P", "P", "P", "P", "P", "Al", "Al", "Al", "Al", "Al", "P", "P", "P", "P", "P", "Al", "Al", "Al", "Al", "Al", "P", "P", "P", "P", "P", "Al", "Al", "Al", "Al", "Al", "P", "P", "P", "P", "P", "Al", "Al", "Al", "Al", "Al", "P", "P", "P", "P", "P", "Al", "Al", "Al", "Al", "Al", "P", "P", "P", "P", "P", "Zr", "Zr", "Zr", "Ir", "Ir", "Ir", "Zr", "Zr", "Zr", "Ir", "Ir", "Ir", "Ir", "Ir", "Ir", "Ir", "Ir", "Ir", "Zr", "Zr", "Zr", "Ir", "Ir", "Ir", "Zr", "Zr", "Zr", "Ir", "Ir", "Ir", "Ir", "Ir", "Ir", "Ir", "Ir", "Ir", "Zr", "Zr", "Zr", "Ir", "Ir", "Ir", "Zr", "Zr", "Zr"], "cartesian_positions_angstrom": [[-10.317, 8.287, -16.871], [-0.159, 5.63, -16.811], [-6.658, 5.55, -16.761], [-8.15, 10.032, -16.631], [-4.488, 7.163, -16.564], [-1.764, 3.418, -16.671], [0.936, 3.234, -16.64], [-4.255, 4.476, -16.498], [-5.501, 9.732, -16.565], [-0.941, 1.195, -15.344], [-7.08, 7.918, -15.257], [-2.416, 6.114, -15.174], [-6.974, 10.923, -14.394], [-5.385, 5.751, -14.364], [-0.469, 4.019, -14.383], [-3.382, 3.058, -14.36], [-4.168, 8.907, -14.333], [1.972, 2.127, -14.336], [-8.87, 7.468, -13.332], [1.573, 4.571, -13.153], [-5.761, 3.868, -13.037], [-2.162, 4.696, -12.826], [-5.703, 7.473, -12.826], [-7.845, 11.553, -12.143], [-0.189, 3.943, -11.721], [-3.742, 7.664, -11.479], [-3.94, 3.879, -11.456], [-7.584, 7.702, -11.43], [0.002, 1.872, -10.546], [-7.741, 9.794, -10.385], [-0.007, 5.769, -10.194], [-7.728, 5.75, -10.14], [-3.892, 5.784, -10.096], [1.904, 1.954, -9.048], [-1.856, 1.896, -8.983], [-5.868, 9.713, -8.902], [-1.908, 5.78, -8.804], [-5.831, 5.81, -8.761], [1.942, 3.846, -7.59], [-9.692, 7.797, -7.578], [-1.898, 3.8, -7.531], [-5.842, 7.791, -7.495], [-1.931, 7.72, -7.454], [-11.615, 7.738, -6.184], [-3.891, 7.744, -6.139], [-7.781, 7.748, -6.157], [0.03, 3.866, -6.169], [-3.835, 3.856, -6.147], [0.0, 1.935, -4.788], [-7.738, 5.804, -4.788], [-7.738, 9.673, -4.788], [0.0, 5.804, -4.788], [-3.869, 5.804, -4.788], [-5.804, 9.673, -3.42], [-1.935, 5.804, -3.42], [-5.804, 5.804, -3.42], [-9.673, 9.673, -3.42], [-1.935, 1.935, -3.42], [-9.673, 7.738, -2.052], [-5.804, 3.869, -2.052], [-5.804, 7.738, -2.052], [1.935, 3.869, -2.052], [-1.935, 3.869, -2.052], [-3.869, 7.738, -0.684], [0.0, 3.869, -0.684], [-3.869, 3.869, -0.684], [-7.738, 7.738, -0.684], [0.0, 0.0, -0.684], [-7.738, 5.804, 0.684], [0.0, 5.804, 0.684], [-3.869, 5.804, 0.684], [-7.738, 9.673, 0.684], [0.0, 1.935, 0.684], [-1.935, 5.804, 2.052], [-9.673, 9.673, 2.052], [-1.935, 1.935, 2.052], [-5.804, 5.804, 2.052], [-5.804, 9.673, 2.052], [-5.804, 3.869, 3.42], [1.935, 3.869, 3.42], [-1.935, 3.869, 3.42], [-5.804, 7.738, 3.42], [-9.673, 7.738, 3.42], [0.0, 3.869, 4.788], [-7.738, 7.738, 4.788], [0.0, 0.0, 4.788], [-3.869, 3.869, 4.788], [-3.869, 7.738, 4.788], [0.056, 5.787, 6.139], [-7.759, 9.675, 6.198], [0.061, 1.929, 6.189], [-3.887, 5.805, 6.116], [-7.806, 5.821, 6.161], [-1.919, 5.776, 7.41], [-5.838, 5.829, 7.45], [-1.878, 1.87, 7.532], [-5.849, 9.747, 7.606], [-9.648, 9.641, 7.661], [-1.95, 7.715, 8.743], [-1.98, 3.875, 8.779], [-5.84, 7.733, 8.832], [2.064, 3.862, 9.009], [-9.733, 7.741, 9.17], [-0.023, 4.02, 10.061], [-3.86, 7.663, 10.095], [-3.933, 3.997, 10.12], [-7.667, 7.548, 10.357], [3.82, 3.762, 10.773], [-0.246, 5.902, 11.46], [-6.906, 5.574, 11.462], [-7.03, 9.313, 11.788], [-3.857, 5.844, 11.683], [-0.262, 2.74, 11.966], [-9.473, 9.707, 12.972], [-2.69, 3.572, 12.971], [-4.678, 8.222, 12.991], [-7.578, 7.269, 13.016], [-1.964, 6.23, 12.997], [-0.672, 0.768, 13.03], [-5.49, 5.316, 13.813], [0.192, 4.53, 13.892], [-6.538, 10.662, 13.985], [-3.264, 7.343, 15.129], [-1.868, 2.236, 15.204], [-8.365, 8.671, 15.274], [-8.178, 5.971, 15.301], [-4.438, 3.249, 15.214], [2.309, 3.455, 15.266], [-2.174, 4.948, 15.389], [-5.969, 7.58, 15.451], [0.56, 1.291, 15.511], [-5.206, 5.281, 16.988], [-0.056, 3.824, 16.984], [-6.59, 10.239, 17.007], [-2.932, 3.332, 17.348], [-9.361, 9.776, 17.444], [-4.108, 8.315, 17.408], [-2.177, 6.12, 17.907], [-0.946, 0.868, 17.926], [-7.514, 7.251, 17.91], [0.494, 5.292, 19.249], [-9.888, 7.847, 19.269], [-4.661, 6.58, 19.383], [-4.39, 3.858, 19.494], [0.725, 2.536, 19.545], [-5.71, 8.971, 19.437], [-1.67, 3.564, 19.598], [-8.139, 9.968, 19.706], [-6.821, 4.885, 19.72], [-2.136, 6.069, 21.062], [-0.994, 0.749, 21.064], [-7.383, 7.314, 21.047], [0.062, 4.149, 21.568], [-6.212, 10.505, 21.533], [-4.943, 5.321, 21.636], [-2.978, 3.049, 21.993], [-9.611, 9.416, 21.978], [-4.423, 8.202, 21.991]]}}, {"contact_face": "(100)", "contact_strains_percent": [4.8, 4.8], "area_angstrom2": 59.9, "formula": "Al32Ir28P32Zr14", "electron_barrier_eV": 0.56, "hole_barrier_eV": 1.69, "interface_energy_J_per_m2": 0.81, "rough_electron_barriers_at_the_semiconductors_upper_and_lower_faces_from_the_field_in_its_middle_eV": [0.71, 0.42], "k_mesh": [4, 4, 1], "largest_force_eV_per_angstrom": 0.062, "relaxation_settled": true, "thickest_mixed_layer_angstrom": 0.0, "contact_atoms": 42, "contact_atoms_over_3.6_angstrom_from_the_semiconductors": 22, "structure_from_the_learned_potential": {"lattice_angstrom": [[7.738, 0.0, 0.0], [0.0, 7.738, 0.0], [-0.754, 1.903, 33.52]], "species": ["Ir", "Ir", "Zr", "Zr", "Ir", "Ir", "Ir", "Ir", "Zr", "Zr", "Ir", "Ir", "P", "P", "P", "P", "Al", "Al", "Al", "Al", "P", "P", "P", "P", "Al", "Al", "Al", "Al", "P", "P", "P", "P", "Al", "Al", "Al", "Al", "P", "P", "P", "P", "Al", "Al", "Al", "Al", "P", "P", "P", "P", "Al", "Al", "Al", "Al", "P", "P", "P", "P", "Al", "Al", "Al", "Al", "P", "P", "P", "P", "Al", "Al", "Al", "Al", "P", "P", "P", "P", "Al", "Al", "Al", "Al", "Ir", "Ir", "Zr", "Zr", "Ir", "Ir", "Ir", "Ir", "Zr", "Zr", "Ir", "Ir", "Ir", "Ir", "Zr", "Zr", "Ir", "Ir", "Ir", "Ir", "Zr", "Zr", "Ir", "Ir", "Ir", "Ir", "Zr", "Zr", "Ir", "Ir"], "cartesian_positions_angstrom": [[6.921, 2.326, -13.937], [3.052, 6.196, -13.936], [0.302, 5.338, -13.397], [4.171, 1.468, -13.397], [5.467, 6.218, -12.516], [1.598, 2.349, -12.516], [7.306, 0.511, -11.958], [3.436, 4.38, -11.958], [6.008, 3.393, -11.672], [2.139, 7.262, -11.672], [0.87, 4.468, -10.89], [4.739, 0.599, -10.89], [7.138, 6.198, -10.781], [3.268, 2.329, -10.781], [0.1, 2.142, -10.296], [3.969, 6.011, -10.296], [1.959, 5.707, -8.979], [5.828, 1.838, -8.979], [5.802, 5.878, -8.833], [1.933, 2.009, -8.833], [1.92, 7.709, -7.612], [5.789, 3.84, -7.611], [1.947, 3.896, -7.461], [5.816, 0.027, -7.46], [3.909, 3.872, -6.14], [3.832, -0.003, -6.158], [-0.036, 3.866, -6.158], [0.041, 0.003, -6.14], [3.869, 5.804, -4.788], [3.869, 1.935, -4.788], [0.0, 5.804, -4.788], [0.0, 1.935, -4.788], [5.804, 1.935, -3.42], [5.804, 5.804, -3.42], [1.935, 1.935, -3.42], [1.935, 5.804, -3.42], [5.804, 3.869, -2.052], [5.804, 0.0, -2.052], [1.935, 3.869, -2.052], [1.935, 0.0, -2.052], [0.0, 0.0, -0.684], [0.0, 3.869, -0.684], [3.869, 0.0, -0.684], [3.869, 3.869, -0.684], [0.0, 1.935, 0.684], [0.0, 5.804, 0.684], [3.869, 1.935, 0.684], [3.869, 5.804, 0.684], [1.935, 5.804, 2.052], [1.935, 1.935, 2.052], [5.804, 5.804, 2.052], [5.804, 1.935, 2.052], [1.935, 0.0, 3.42], [1.935, 3.869, 3.42], [5.804, 0.0, 3.42], [5.804, 3.869, 3.42], [3.869, 3.869, 4.788], [3.869, 0.0, 4.788], [7.738, 3.869, 4.788], [7.738, 0.0, 4.788], [3.878, 5.808, 6.163], [3.873, 1.929, 6.166], [7.742, 5.798, 6.166], [7.748, 1.939, 6.163], [5.817, 1.84, 7.523], [1.948, 5.709, 7.523], [5.813, 5.891, 7.534], [1.944, 2.022, 7.534], [5.729, 3.861, 8.688], [1.86, 7.73, 8.688], [1.9, 3.874, 9.113], [5.77, 0.005, 9.113], [7.435, 3.77, 10.245], [3.565, 7.639, 10.245], [4.392, 4.262, 10.574], [0.522, 0.393, 10.574], [6.649, 6.291, 10.841], [2.78, 2.421, 10.841], [1.602, 5.395, 11.609], [5.472, 1.525, 11.608], [4.21, 6.158, 12.135], [0.341, 2.288, 12.135], [2.279, 0.405, 12.528], [6.148, 4.274, 12.528], [7.286, 7.221, 13.267], [3.417, 3.352, 13.267], [0.761, 4.269, 13.904], [4.63, 0.4, 13.904], [2.682, 6.23, 14.332], [6.551, 2.361, 14.332], [5.354, 5.28, 14.997], [1.484, 1.41, 14.996], [0.31, 6.192, 15.686], [4.179, 2.323, 15.686], [6.105, 0.407, 16.081], [2.236, 4.276, 16.081], [7.307, 3.339, 16.769], [3.438, 7.208, 16.769], [0.702, 0.376, 17.46], [4.571, 4.245, 17.46], [6.476, 6.172, 17.8], [2.607, 2.303, 17.8], [1.483, 5.313, 18.512], [5.352, 1.444, 18.512], [4.163, 6.147, 19.278], [0.294, 2.277, 19.278]]}, "structure_relaxed_in_r2scan": {"lattice_angstrom": [[7.738, 0.0, 0.0], [0.0, 7.738, 0.0], [-0.724, 1.86, 33.49]], "species": ["Ir", "Ir", "Zr", "Zr", "Ir", "Ir", "Ir", "Ir", "Zr", "Zr", "Ir", "Ir", "P", "P", "P", "P", "Al", "Al", "Al", "Al", "P", "P", "P", "P", "Al", "Al", "Al", "Al", "P", "P", "P", "P", "Al", "Al", "Al", "Al", "P", "P", "P", "P", "Al", "Al", "Al", "Al", "P", "P", "P", "P", "Al", "Al", "Al", "Al", "P", "P", "P", "P", "Al", "Al", "Al", "Al", "P", "P", "P", "P", "Al", "Al", "Al", "Al", "P", "P", "P", "P", "Al", "Al", "Al", "Al", "Ir", "Ir", "Zr", "Zr", "Ir", "Ir", "Ir", "Ir", "Zr", "Zr", "Ir", "Ir", "Ir", "Ir", "Zr", "Zr", "Ir", "Ir", "Ir", "Ir", "Zr", "Zr", "Ir", "Ir", "Ir", "Ir", "Zr", "Zr", "Ir", "Ir"], "cartesian_positions_angstrom": [[6.829, 2.358, -13.904], [2.96, 6.227, -13.904], [0.139, 5.407, -13.401], [4.008, 1.538, -13.401], [5.38, 6.233, -12.507], [1.51, 2.364, -12.508], [7.256, 0.492, -11.916], [3.387, 4.361, -11.916], [5.958, 3.348, -11.622], [2.089, 7.217, -11.622], [0.84, 4.528, -10.926], [4.709, 0.658, -10.926], [7.064, 6.207, -10.775], [3.195, 2.338, -10.775], [0.135, 2.142, -10.338], [4.005, 6.012, -10.338], [1.963, 5.676, -9.01], [5.832, 1.807, -9.01], [5.787, 5.864, -8.816], [1.918, 1.995, -8.816], [1.936, 7.682, -7.62], [5.805, 3.813, -7.62], [1.968, 3.894, -7.454], [5.837, 0.025, -7.454], [3.926, 3.87, -6.149], [3.847, -0.003, -6.169], [-0.022, 3.866, -6.169], [0.056, 0.0, -6.149], [3.869, 5.804, -4.788], [3.869, 1.935, -4.788], [0.0, 5.804, -4.788], [0.0, 1.935, -4.788], [5.804, 1.935, -3.42], [5.804, 5.804, -3.42], [1.935, 1.935, -3.42], [1.935, 5.804, -3.42], [5.804, 3.869, -2.052], [5.804, 0.0, -2.052], [1.935, 3.869, -2.052], [1.935, 0.0, -2.052], [0.0, 0.0, -0.684], [0.0, 3.869, -0.684], [3.869, 0.0, -0.684], [3.869, 3.869, -0.684], [0.0, 1.935, 0.684], [0.0, 5.804, 0.684], [3.869, 1.935, 0.684], [3.869, 5.804, 0.684], [1.935, 5.804, 2.052], [1.935, 1.935, 2.052], [5.804, 5.804, 2.052], [5.804, 1.935, 2.052], [1.935, 0.0, 3.42], [1.935, 3.869, 3.42], [5.804, 0.0, 3.42], [5.804, 3.869, 3.42], [3.869, 3.869, 4.788], [3.869, 0.0, 4.788], [7.738, 3.869, 4.788], [7.738, 0.0, 4.788], [3.888, 5.809, 6.163], [3.881, 1.932, 6.165], [7.75, 5.801, 6.165], [7.757, 1.94, 6.163], [5.826, 1.839, 7.533], [1.957, 5.708, 7.533], [5.826, 5.896, 7.548], [1.957, 2.026, 7.548], [5.73, 3.863, 8.675], [1.86, 7.732, 8.675], [1.9, 3.873, 9.129], [5.77, 0.004, 9.129], [7.433, 3.757, 10.233], [3.564, 7.626, 10.233], [4.399, 4.226, 10.561], [0.53, 0.357, 10.561], [6.646, 6.285, 10.86], [2.777, 2.416, 10.86], [1.626, 5.365, 11.602], [5.495, 1.496, 11.602], [4.207, 6.15, 12.115], [0.338, 2.281, 12.115], [2.266, 0.389, 12.524], [6.135, 4.258, 12.524], [7.312, 7.241, 13.268], [3.443, 3.372, 13.268], [0.783, 4.232, 13.884], [4.652, 0.363, 13.884], [2.65, 6.217, 14.341], [6.519, 2.348, 14.341], [5.342, 5.295, 14.988], [1.473, 1.425, 14.988], [0.267, 6.138, 15.673], [4.136, 2.269, 15.673], [6.095, 0.412, 16.09], [2.226, 4.282, 16.09], [7.324, 3.39, 16.764], [3.454, 7.26, 16.764], [0.672, 0.304, 17.444], [4.541, 4.173, 17.444], [6.388, 6.13, 17.762], [2.519, 2.261, 17.762], [1.433, 5.425, 18.515], [5.302, 1.556, 18.515], [4.112, 6.131, 19.227], [0.242, 2.261, 19.227]]}}], "notes_on_the_results": {"notes": ["in cells 1 and 2 the two interfaces together are rich in the semiconductor's anions, as the search could choose among a face's endings and add atoms; a real contact with fewer to draw on could have another barrier", "the search could add or remove atoms at the chemical potentials given, as if from a reservoir, and the interface energy includes what that gained; had the two crystals been their only source, with pure elements left over, the same cells would give 1.27 J/m², or less if those elements reacted in turn"]}, "run_times": ["structure search with the learned potential PET-MAD, 3 runs (86 to 158 atoms): 562 to 1,026 s each on 16 vCPUs (AMD EPYC).", "r²SCAN relaxation in our DFT code, 3 runs (86 to 158 atoms): 117 to 708 s each on 16 vCPUs (Intel Xeon).", "r²SCAN single point in our DFT code (86 atoms): 425 s on 16 vCPUs (Intel Xeon).", "r²SCAN single point in our DFT code, 2 runs (106 to 158 atoms): 78 to 297 s each on 16 vCPUs (AMD EPYC, Intel Xeon)."]}